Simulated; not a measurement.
{"step": "CHOH* → HCO* + H*", "face": "ε-TaN(10-11)", "about": "Part of a network of reactions for the thermal atomic layer deposition of TaN on itself. The slab was cut from the crystal at rev-vdW-DF2's lattice (a = 5.210, c = 2.913 Å), and is 9.2 Å thick, with its lowest 58% of atoms held and N outermost. In rev-vdW-DF2 it had the lowest surface energy of 12 endings with the film's own formula, of 4 low-index faces that aren't polar, each in its smallest cell. In rev-vdW-DF2's tests of this slab with Cl, CO and an adatom, a finer k-mesh than the energies' moved an energy of adsorption by up to 0.02 eV (0.7%), a wider cell (where the site was the same) by 0.006 eV (0.3%), and more held layers by 0.03 eV (1.1%), where the percentages are of those energies' mean size. Vibrations are taken on a rigid slab, so by the reduced mass the stretch of a bond to one of its N, other than H's, can be a quarter or more too low. The film is taken to be this form of the crystal, though it may grow in another, or be amorphous.", "method": "Plane-wave PAW DFT in our DFT code. rev-vdW-DF2 made the structures and vibrations, from starts that learned potentials proposed, and r²SCAN+rVV10, optB88-vdW and RPBE are single points on those structures. optB88-vdW is close kin to rev-vdW-DF2, so their agreement shows little, and RPBE has no dispersion, so it binds large fragments too weakly. A star marks what is adsorbed. Each fragment is alone in its cell on a clean face, where a film that grows is crowded and rough. Energies are electronic, with no zero-point energy unless they say so. The slab is Ta48N48, with its lowest 56 atoms held, in a cell of 1.12 nm² by 25 Å, with a dipole correction. Its k-mesh is 2×2 shifted for structures and 3×3 shifted for energies, which are extrapolated from a Gaussian smearing of 0.2 eV. Each energy had a search for lower electronic states. rev-vdW-DF2's also tested for a magnet, and the other methods have spin only where it found one. Wavenumbers are with the slab held still, so by the reduced mass the stretch of a bond to one of its atoms is too low, by up to about half where that atom is much the lighter. Reactants and products are each at their lowest found, and apart, from runs that aren't among those timed here. Atoms count as bonded within 1.22 times the sum of their covalent radii plus 0.1 Å, and hollows of different stacking aren't told apart.", "search": "The learned potential PET-MAD began 18 scans and 40 guesses with the bonds half made, and refined the lowest, which it also tried at 24 other places. Another learned potential climbed from 32 copies of the lowest tops. DFT tried 3 of the lowest paths, and a lower one may exist. Moves between sites and conformers are taken to be faster than the step. One calculator jumped between all these structures, which is the likely cause of any warning on its trajectory's energy.", "known_errors": ["Against 15 barriers of small molecules on Ru, Rh, Ir and NiAl, derived from measurements (three are those of functionals that match molecular beams, one of them RPBE), the mean absolute error was 0.41 eV (46% of the mean size) in rev-vdW-DF2, 0.50 (55%) in r²SCAN+rVV10, 0.35 (39%) in optB88-vdW and 0.16 (18%) in RPBE. On average rev-vdW-DF2 put the 7 from the gas 0.56 eV (77%) too low, the 5 splittings on the surface 0.29 eV (31%) too low and the 3 recombinations 0.28 eV (22%) too high. In rev-vdW-DF2, 29 differences between them of over 0.2 eV (0.87 on average) were 58% off, and 86% had the right sign. So rev-vdW-DF2 missed our pass mark (0.2 eV and 25%, with differences under 50% off and 85% right in sign). RPBE met it. Trends between faces are barely tested. No measured case had a halogen, a precursor or a large ligand, or was on Mo or a silicide.", "A random 162 steps were searched again on PET-MAD alone, about three times as hard and from another seed. In rev-vdW-DF2 its top was over 0.1 eV lower (about 14% of a typical barrier) in 24, and that much higher in 11. Only 10 of the lower ones were converged saddles that lead to the products, and those were at most 0.5 eV lower.", "As a test of the program alone, VASP made r²SCAN+rVV10 single points on the same structures for 1099 steps of smaller fragments without spin. Its barriers differed from our DFT code's by a mean 0.004 eV (0.6% of their mean size), and by at most 0.03."], "outcome": "The top is a saddle that was converged on DFT's forces, with a negative curvature along its mode. DFT relaxations from its two sides gave the structures before and after it. Those could stop at 0.05 eV/Å, so either may be a shelf and no true minimum.", "top_above_the_reactants_eV": {"rev-vdW-DF2": 0.49, "r²SCAN+rVV10": 0.46, "optB88-vdW": 0.53, "RPBE": 0.68, "range": "0.22 eV, 41% of their mean size (0.07 eV without RPBE)"}, "reaction_energy_eV": {"rev-vdW-DF2": -1.99, "r²SCAN+rVV10": -2.16, "optB88-vdW": -2.0, "RPBE": -1.78, "range": "0.38 eV, 19% of their mean size (0.17 eV without RPBE)", "signs": "agree"}, "rates": {"about": "By transition-state theory, at kT/h over the highest in free energy of the top and the two sides, with no tunnelling, diffusion or count of equivalent paths. Where two fragments meet, a constant is per site, and is to be multiplied by both coverages. The adsorbate's atoms vibrate harmonically on a rigid slab, with imaginary modes and those under 50 cm⁻¹ raised to that, which understates the entropy of what is loosely bound.", "°C": [200, 300, 400], "forward": {"rev-vdW-DF2_zero_point_change_to_the_top_eV": -0.14, "rev-vdW-DF2_prefactor_over_the_top_at_300_°C_per_s": "3.6e+12", "log10_rate_constant_per_s": {"rev-vdW-DF2": [8.8, 9.5, 9.9], "r²SCAN+rVV10": [9.1, 9.7, 10.2], "optB88-vdW": [8.3, 9.1, 9.6], "RPBE": [6.7, 7.7, 8.5], "range": [2.4, 2.0, 1.7], "range_without_RPBE": [0.8, 0.6, 0.6]}}, "backward": {"rev-vdW-DF2_zero_point_change_to_the_top_eV": -0.06, "rev-vdW-DF2_prefactor_over_the_top_at_300_°C_per_s": "1.2e+13", "log10_rate_constant_per_s": {"rev-vdW-DF2": [-12.7, -8.2, -5.0], "r²SCAN+rVV10": [-14.2, -9.4, -6.0], "optB88-vdW": [-13.4, -8.7, -5.4], "RPBE": [-12.7, -8.1, -4.9], "range": [1.5, 1.3, 1.1], "range_without_RPBE": [1.5, 1.2, 1.0]}}}, "in_rev-vdW-DF2": {"apart": {"CHOH*": "C to 3 Ta; O to 1 Ta", "HCO*": "C to 3 Ta; O to 2 Ta", "H*": "H to 2 Ta"}, "along_the_path": {"before": {"eV_against_the_top_on_the_structures_mesh": -0.49, "parting_O3–H4_Å": 0.98, "bonded": "C to 3 Ta; O to 1 Ta"}, "top": {"eV_against_the_top_on_the_structures_mesh": 0.0, "parting_O3–H4_Å": 1.17, "bonded": "C to 3 Ta; O to 2 Ta; H to 1 Ta"}, "after": {"eV_against_the_top_on_the_structures_mesh": -1.57, "parting_O3–H4_Å": 2.49, "bonded": "C to 3 Ta; O to 2 Ta; H to 1 N"}}, "at_the_top": {"bonds_to_the_slab_Å": {"C1–Ta(s)": [2.34, 2.41, 2.51], "O3–Ta(s)": [2.09, 2.52], "H4–Ta(s)": [2.18]}, "own_bonds_Å": {"C1–H2": 1.1, "C1–O3": 1.51, "O3–H4": 1.17}, "bader_charge_e": -0.89, "bader_charges_e": {"C1": -0.43, "H2": 0.06, "O3": -1.07, "H4": 0.55}, "work_function_eV": {"clean": 4.28, "with_it": 4.13}, "d_band_centre_of_the_bonded_atoms_when_clean_eV": 0.94, "largest_move_of_a_slab_atom_Å": 0.12, "wavenumbers_cm-1": "1064i 203 263 400 478 550 725 754 1097 1189 1446 3010", "structure_Å": "C1 0.00 0.00 0.59; H2 0.33 -0.38 1.56; O3 -0.92 1.16 0.86; H4 -2.08 1.05 0.75; Ta(s) 1.49 -0.35 -1.19; Ta(s) -1.88 -0.41 -0.86; Ta(s) 0.22 2.24 -0.51"}}, "run_times": ["a search for a fragment's poses with the learned potential PET-MAD (100 atoms): 254 s on 16 vCPUs (Intel Xeon).", "a search for a step's saddles with the learned potential PET-MAD (100 atoms): 1,010 s on 16 vCPUs (AMD EPYC).", "rev-vdW-DF2 search for a saddle and its ends in our DFT code, with the learned potential PET-MAD choosing the steps (100 atoms): 3,509 s on 16 vCPUs (Intel Xeon).", "rev-vdW-DF2 relaxation of a slab in our DFT code (96 atoms): 72 s on 16 vCPUs (AMD EPYC).", "rev-vdW-DF2 single point on a slab in our DFT code, with a search for lower electronic states, 3 runs (96 to 100 atoms): 51 to 1,028 s each on 16 vCPUs (AMD EPYC, Intel Xeon).", "r²SCAN+rVV10 single point on a slab in our DFT code, with a search for lower electronic states, 2 runs (96 to 100 atoms): 514 to 824 s each on 16 vCPUs (Intel Xeon).", "optB88-vdW single point on a slab in our DFT code, with a search for lower electronic states, 2 runs (96 to 100 atoms): 78 to 110 s each on 16 vCPUs (AMD EPYC).", "RPBE single point on a slab in our DFT code, with a search for lower electronic states, 2 runs (96 to 100 atoms): 92 to 153 s each on 16 vCPUs (AMD EPYC, Intel Xeon).", "searches for saddles and their ends with a learned potential, and not DFT (100 atoms): 31 s on one shared H100.", "rev-vdW-DF2 force constants of an adsorbate by finite differences in our DFT code (100 atoms): 2,204 s on 16 vCPUs (Intel Xeon)."]}